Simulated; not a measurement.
{"formula": "SmGa2", "space_group": "P6/mmm", "property": "relaxed structure and formation energy", "method": {"name": "r²SCAN", "program": "our DFT code", "known_error": "On compounds of trivalent lanthanides with 4f in the core in our tests, it missed measured volumes by 1.5% and five formation enthalpies by 0.1 eV per atom on average. Its competing phases and elements may have used one too. Put on one zero, their energies agreed within 0.13 meV per atom in nine of ten, but about one magnetic run in fifty ended in another state."}, "notes": ["A learned potential took the relaxation's first steps, and DFT finished it. No distortion of lower symmetry was looked for, except any that an order of spins or orbitals brings, so the crystal may be unstable against one.", "The hull is built from a list of measured and predicted phases of these elements, in the same method. Most of those were relaxed by a learned potential and then loosely by DFT, which in a few left the potential's cell as it was.", "The states at the Fermi level are averaged over about 0.1 eV.", "Sm is calculated as trivalent, with its 4f electrons held in the core, so their moment and levels are left out. Its PAW file is pslibrary's, regenerated with an added f projector that was set by agreement with VASP.", "Holding 4f in the core leaves false steps in formation energy from one lanthanide to the next. The energy above the hull mostly cancels these steps. A frozen 4f shell overstates the lanthanides' contraction. In our r²SCAN tests against measured cells, insulators' volumes were typically 2% too large with Pr or Nd and 1 to 2% too small with Dy to Tm, against 0.5% too large with Y, La or Lu."], "values": {"formation_energy_eV_per_atom": -0.811, "energy_above_hull_meV_per_atom": 0, "band_gap_eV": 0.0, "states_at_fermi_level_per_eV_per_atom": 0.38, "unenhanced_sommerfeld_coefficient_mJ_per_K2_per_mol_of_atoms": 0.89, "density_g_per_cm3": 7.39, "volume_Å3_per_atom": 21.7, "magnetic_order_without_4f_moments": "none", "dimensions_of_bonding": 3, "is_polar": false, "nearest_neighbours_Å": {"Ga–Ga": 2.43, "Sm–Ga": 3.23}, "neighbours": {"Sm": "12 Ga at 3.23 Å", "Ga": "3 Ga at 2.43 Å and 6 Sm at 3.23 Å"}, "lowest_mixture_of_other_formulas": [{"formula": "Sm2Ga5", "space_group": "C2/m", "share_of_atoms": 0.583, "formation_energy_eV_per_atom": -0.718, "structure_is_by_analogy": true}, {"formula": "Sm2Ga3", "space_group": "Cmcm", "share_of_atoms": 0.417, "formation_energy_eV_per_atom": -0.778, "structure_is_from": "Alexandria"}], "energy_above_that_mixture_meV_per_atom": -69}, "measured": ["Measured at an unlisted temperature: a = 4.235 Å and c = 4.183 Å (Izvestiya Akademii Nauk SSSR, Metally, page 149, 1977; COD 1523109). The relaxed volume is 0.2% larger.", "Measured: formation enthalpy -221.1 kJ/mol (high-temperature direct synthesis calorimetry).", "Measured: volume 21.66 Å³/atom (diffraction)."], "structure": {"cell": {"a": 4.213, "c": 4.236}, "sites": [["Sm", "1a", 0, 0, 0], ["Ga", "2d", "1/3", "2/3", 0.5]], "relaxed_in": "r²SCAN", "before_relaxation": {"source": "a measured one from the Crystallography Open Database", "space_group": "P6/mmm", "cell": {"a": 4.235, "c": 4.183}, "sites": [["Sm", "1a", 0, 0, 0], ["Ga", "2d", "1/3", "2/3", 0.5]]}}, "notes_on_the_results": {"notes": ["The formation energy is relative to rhombohedral Sm and α-Ga.", "Learned potentials relaxed some other structures of this formula and put them higher, and DFT didn't calculate them. The nearest are in space groups Imma and Fd-3m, and are estimated to lie about 95 and 190 meV per atom higher.", "The relaxed crystal is itself among the listed phases, one from the Materials Project, and the Materials Project or the COD lists a sample in its space group.", "No lower state came from starting with parallel spins."]}, "run_times": {"relaxation_and_ground_state": ["Our DFT code, r²SCAN single point, 4 runs (3 atoms): from 5 s to 6 s (both of those: 9×9×9 k-mesh, spin-polarised, light settings) on 4 vCPUs (AMD EPYC), summing to 22 s.", "Our DFT code, r²SCAN relaxation (3 atoms, 9×9×9 k-mesh, 4 steps): 7 s on 4 vCPUs (AMD EPYC).", "Our DFT code, r²SCAN relaxation (3 atoms, 16×16×16 k-mesh, 6 steps): 7 s on 16 vCPUs (AMD EPYC).", "Our DFT code, r²SCAN single point with band energies (3 atoms, 900 k-points, bands at 278 k-points): 6 s on 4 vCPUs (AMD EPYC).", "Together these used 4.2 vCPU-minutes."]}}